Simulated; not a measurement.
{"formula": "Rb3TlO3", "space_group": "P2_1/c", "property": "refractive index and optical absorption", "method": {"name": "r²SCAN by independent particles, moved to HSE06's gap, without excitons, local fields, phonons or spin–orbit coupling", "program": "our DFT code", "known_error": "In our tests on 54 crystals with direct gaps over 1.2 eV, it missed the refractive index measured below the gap by 3% on average, while Abbe numbers were about a quarter too high, and absorption near the edge was often only half the measured."}, "notes": ["If p, d or f levels of Tl form a band edge, spin–orbit coupling mixes them, which can brighten a weak or forbidden transition, though not one that parity forbids, and can shrink the spread between polarisations.", "The onsets share the error of HSE06's gap. In our tests on 150 semiconductors to which it gave 1 to 4 eV, HSE06 missed the measured gap by 0.3 eV on average, and was up to about 1 eV too narrow in ionic ones.", "The remaining notes are on the crystal's structure and ground state.", "The gap in r²SCAN is typically 20 to 30% too narrow, by our tests."], "structure": {"cell": {"a": 7.831, "b": 7.143, "c": 11.49, "beta": 93.61}, "sites": [["Rb", "4e", 0.0574, 0.1306, 0.1552], ["Rb", "4e", 0.3594, 0.1826, 0.9252], ["Rb", "4e", 0.3685, 0.7009, 0.8095], ["Tl", "4e", 0.1658, 0.5937, 0.0698], ["O", "4e", 0.1083, 0.0374, 0.3947], ["O", "4e", 0.2591, 0.6336, 0.5373], ["O", "4e", 0.3089, 0.0682, 0.6956]], "relaxed_in": "r²SCAN", "starting_structure": "a calculated one from the Materials Project"}, "values": {"refractive_index_at_long_wavelengths": 1.83, "electronic_permittivity": 3.35, "refractive_index_at_589_nm": 1.92, "refractive_index_at_589_nm_by_polarisation": {"at 42° from c": 1.86, "at 45° from a": 1.94, "along b": 1.95}, "birefringence_at_long_wavelengths": 0.07, "birefringence_at_589_nm": 0.098, "abbe_number": 10, "onset_of_direct_absorption_at_1_per_μm_eV": 2.94, "onset_above_band_gap_eV": 0.09, "onset_of_direct_absorption_at_10_per_μm_eV": 3.38, "direct_absorption_at_589_nm_per_μm": 0, "efficiency_of_an_ideal_solar_cell_0.5_μm_thick_by_direct_absorption_percent": 5.4}, "ground_state": {"method": "r²SCAN", "program": "our DFT code", "energy_above_hull_meV_per_atom": 0, "magnetic_order": "none"}, "notes_on_the_results": {"notes": ["Every transition is moved up by 0.90 eV, which makes the least direct gap 2.86 eV, as in HSE06. That is also its band gap, to within 0.02 eV.", "The transition across r²SCAN's least direct gap, at Γ, is weak: its Kane energy 2|p|²/m is 0.43 eV, as a mean over polarisations. That is summed over the 2 transitions within about 0.03 eV of the lowest. The first transition at that point whose mean Kane energy is 1 eV or more lies 0.09 eV higher.", "Some polarisation reaches 1 per μm at 2.88 eV, and at 3.06 eV all of them do, a spread of 0.18 eV. The first polarisation lies along b and the last at 42° from c, 90° apart.", "Up to 10 eV, the mean ε₂, smoothed, has 6 peaks, of which the lowest in energy and the most prominent are 2.6 at 3.9 eV, 2.6 at 4.7 eV, 2.3 at 5.6 eV and 2.4 at 8.6 eV.", "Sunlight (AM1.5G) offers 2.8 mA/cm² above the band gap of 2.84 eV, of which a film 500 nm thick on a mirror, with no reflection at its front, absorbs 2.3. With only the radiative loss of a perfect absorber with that gap, a film's efficiency would be 5.4%.", "The remaining notes are on the crystal's structure and ground state.", "An estimate puts this formula's other structure higher. It rests on a stored DFT result in ABINIT's r²SCAN, shifted by a fit to the scale of our DFT code's r²SCAN. Only the shift depends on a structure that a learned potential relaxed."]}, "run_times": {"this_property": ["Our DFT code, HSE06 single point with band energies (28 atoms, 18 k-points, bands at 7 k-points): 55 s on 32 vCPUs (AMD EPYC).", "Our DFT code, r²SCAN single point with independent-particle optics, 2 runs (28 atoms, 24 k-points): 34 s (1 k-point for the optics, 47 empty bands) and 23 min (119 empty bands) on 4 vCPUs (AMD EPYC).", "Together these used 2.1 vCPU-hours."]}}